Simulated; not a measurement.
{"formula": "Cs2RhBr2F4", "space_group": "I4/mmm", "property": "effective masses", "method": {"name": "r²SCAN+rVV10 without spin–orbit coupling or phonons, as the bare bands' conductivity masses, averaged over each edge's carriers at 300 K", "program": "The DFT code and BoltzTraP2 26.3.1"}, "notes": ["A carrier's mass is the harmonic mean over directions.", "The distance to the next band is the least at one k-point, among the states within 0.1 eV of the edge.", "A density-of-states mass is that of one band with both spins which would hold as many carriers.", "Spin–orbit coupling splits a degenerate valence top, and can make the holes' density-of-states mass lighter.", "The moments are held in their order, which a real crystal may have lost at 300 K. Another order, even of nearly the same energy, can halve or double a heavy mass.", "Values are capped at 50 mₑ. A heavier mass is only rough, and the interpolation's noise can make it far too light.", "Coordinates of k are in the reciprocal axes of the conventional cell.", "The remaining notes are on the crystal's structure and ground state.", "Without a U, the gap in r²SCAN+rVV10 of a compound with moments on an open d shell can be several times too narrow.", "r²SCAN+rVV10 can choose the wrong magnetic order, or give one to a crystal that really has none."], "caution": "Some of these results are doubtful; see the notes after them.", "structure": {"cell": {"a": 7.105, "c": 8.318}, "sites": [["Cs", "4d", 0, 0.5, 0.25], ["Rh", "2a", 0, 0, 0], ["Br", "4e", 0, 0, 0.2986], ["F", "8h", 0.1907, 0.1907, 0]], "relaxed_in": "r²SCAN+rVV10", "starting_structure": "a calculated one from the Alexandria database"}, "values": {"electron_mass_mₑ": "over 50", "electron_masses_by_direction_mₑ": {"in the ab plane": "over 50", "along c": 42}, "electron_density_of_states_mass_mₑ": 10, "effective_density_of_conduction_states_at_300_K_per_cm3": 8.3e+20, "conduction_bottom_at": "zone-boundary point k = (0, 0, 1)", "distance_to_the_next_conduction_band_of_its_spin_eV": 1.48, "distance_to_the_conduction_bottom_of_the_other_spin_eV": 1.05, "hole_mass_mₑ": 2.5, "hole_masses_by_direction_mₑ": {"in the ab plane": 3.4, "along c": 1.6}, "hole_density_of_states_mass_mₑ": 2.5, "effective_density_of_valence_states_at_300_K_per_cm3": 9.8e+19, "valence_top_at": "zone-boundary point k = (0, 0, 1)", "distance_to_the_next_valence_band_of_its_spin_eV": 0.0, "distance_to_the_valence_top_of_the_other_spin_eV": 0.17}, "ground_state": {"method": "r²SCAN+rVV10", "program": "dft", "energy_above_hull_meV_per_atom": 34, "magnetic_order": "ferromagnetic", "kind_of_order_is_decided_in_this_method": false}, "notes_on_the_results": {"notes": ["Electrons, whose edge lies at the zone-boundary point k = (0, 0, 1): 60 mₑ in the ab plane and 42.2 along c, with a harmonic mean of 53. Their density-of-states mass, that of one band with both spins which would hold as many carriers as all their valleys do, is 10.3 mₑ. At the edge's own wavevector, the next band of its spin lies 1.48 eV higher. Among the states within 0.1 eV of the edge, that vertical distance is no smaller. The other spin's edge lies about 1.05 eV higher.", "Two bands of one spin meet at the valence top, to within 5 meV.", "The gap of these bands, 0.35 eV, is well under HSE06's, 1.71, so their edges may be other states than the real ones, or have other shapes.", "The remaining notes are on the crystal's structure and ground state.", "The magnetic order is undecided, since the lowest states are too close to rank with confidence.", "The gap depends on the order: in r²SCAN+rVV10 and on the same k-points, another state, with opposed spins and no net moment, has a gap that is 0.09 eV wider.", "The ground state leaves out spin–orbit coupling, which is strong on Rh, and can change or remove the moments, and with them the order and any gap."], "on_the_method": {"known_error": "We have no test on magnets or on bands as narrow as its electrons', whose masses depend strongly on the functional, and whose real carriers often hop as small polarons."}}, "run_times": {"this_property": ["r²SCAN+rVV10 single point with band energies, 5 runs (9 atoms, 6×6×6 k-mesh, spin-polarised): from 11 s (bands at 36 k-points) to 29 s (bands at 320 k-points) on 16 vCPUs (Intel Xeon), summing to 94 s.", "BoltzTraP2, band interpolation and Boltzmann transport (9 atoms, 5 bands, 243 irreducible k-points): 5 s on 4 vCPUs (Intel Xeon).", "Together these used 25 vCPU-minutes."]}}